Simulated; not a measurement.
{"formula": "Ba2SiP4", "space_group": "Pnma", "property": "orbital make-up of the electronic states", "method": {"name": "r²SCAN+rVV10, with Löwdin's projections of the states", "program": "our DFT code", "known_error": "In our tests on 61 crystals, our DFT code and VASP agreed within 0.05 eV on a centre and 1 point on a share nine times in ten, but another choice of orbitals often changes a share by 10 to 60% of itself, and typically moves a centre by 0.1 eV, or by 0.3 for an early metal's d and 0.7 for a metal's p."}, "notes": ["Our DFT code projects the states on free atoms' orbitals, made orthogonal by Löwdin's method, and our own script averages over energy, so counts and shares are approximate.", "A shell's centre is the mean energy of the middle 80% of its filled states, over all its element's atoms, and its marks are the means around their 10% and 90% points. Its count includes its share of the bonds, so a formally empty shell has one too.", "Energies are from the valence-band top, and states are counted down to −17 eV. A shell may have gaps between its marks, so its centre is a mean and needn't be a level. Weight in a distant band can pull a mark far out, and the centre too.", "The shares of the highest filled and the lowest empty state are means over any states that are degenerate with them. Those within 0.3 eV can differ, since a flatter band nearby can outweigh that state.", "The rest of the states lies in shells that aren't named, such as most elements' outer s, or in no orbital, as between the atoms. Most metals' empty p shells aren't projected on, so their neighbours' counts and shares take in part of that weight.", "The empty d shell of Ba is projected on for the shares, and not for the counts.", "The d shell of Ba is wide enough to take in part of the neighbours' states, so its weight in the filled states can be too high.", "These states are calculated without spin–orbit coupling, which would split Ba 5p.", "The remaining notes are on the crystal's structure and ground state.", "The gap in r²SCAN+rVV10 is typically 20 to 30% too narrow, by our tests."], "caution": "The crystal's structure or ground state is in some doubt; see the notes after the results.", "structure": {"cell": {"a": 12.391, "b": 14.637, "c": 8.006}, "sites": [["Ba", "4c", 0.0627, 0.25, 0.2306], ["Ba", "4c", 0.2363, 0.25, 0.7252], ["Ba", "8d", 0.1513, 0.513, 0.8829], ["Si", "8d", 0.04, 0.616, 0.3861], ["P", "8d", 0.0204, 0.6738, 0.1282], ["P", "8d", 0.1, 0.0168, 0.2836], ["P", "8d", 0.1263, 0.1002, 0.5072], ["P", "8d", 0.1621, 0.6727, 0.5711]], "relaxed_in": "r²SCAN+rVV10", "starting_structure": "a calculated one from the Open Quantum Materials Database"}, "values": {"filled_shells": {"Ba 5p": {"electrons_per_atom": 6.0, "centre_eV": -13.26, "lower_mark_eV": -13.8, "upper_mark_eV": -12.1}, "Si 3p": {"electrons_per_atom": 2.5, "centre_eV": null, "lower_mark_eV": null, "upper_mark_eV": -1.8}, "P 3p": {"electrons_per_atom": 4.1, "centre_eV": -2.77, "lower_mark_eV": -7.5, "upper_mark_eV": -0.5}}, "shares_within_0.3_eV_of_the_valence_band_top_percent": {"P 3p": 78, "Ba 5d": 14, "Si 3p": 2, "the rest": 6}, "shares_within_0.3_eV_of_the_conduction_band_bottom_percent": {"Ba 5d": 43, "P 3p": 25, "Si 3p": 5, "the rest": 27}, "shares_of_the_highest_filled_state_percent": {"P 3p": 83, "Ba 5d": 11, "Si 3p": 1, "the rest": 5}, "shares_of_the_lowest_empty_state_percent": {"Ba 5d": 47, "P 3p": 27, "Si 3p": 2, "the rest": 24}}, "ground_state": {"method": "r²SCAN+rVV10", "program": "our DFT code", "energy_above_hull_meV_per_atom": 11, "magnetic_order": "none"}, "notes_on_the_results": {"notes": ["Part of Si 3p lies far down, among the s bands, which pull its lower mark down to −11.7 eV, and can pull its centre too, which comes out at −5.67 eV, so neither is given as a value.", "The highest energy at which Ba 5p holds most of the states is −12.44 eV, with no empty range between that and the next filled states.", "The remaining notes are on the crystal's structure and ground state.", "The crystal lies 11 meV per atom above another structure of this formula, one from our own calculations in space group I-42d."]}, "run_times": {"this_property": ["Our DFT code, r²SCAN+rVV10 single point with density of states, 2 runs (56 atoms, 3×3×3 k-mesh, 140-point k-mesh for the density of states): 3.7 to 4.4 min each on 16 vCPUs (AMD EPYC).", "Of these, the runs added for the analysis of the shells (methods run: r²SCAN+rVV10) used 59 vCPU-minutes.", "Of these, the runs added for the analysis of the band edges (methods run: r²SCAN+rVV10) used 71 vCPU-minutes.", "A calculation may also rest on runs that weren't added for it."]}}